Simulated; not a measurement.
{"material": "amorphous SiO₂/largely crystalline HfO₂ with an oxide layer of 75% Ta and 25% Be", "family": "dipole layers between amorphous silica and largely crystalline hafnia", "design": {"dopant": "Ta", "codopant": "Be", "share": 25}, "added_cations_1e14_per_cm2": {"Be": 1.81, "Ta": 5.44}, "method": "Learned potentials made this structure. NEP89 quenched the two films, and PET-MAD relaxed them, and then, with every mass set to 25 u, melted the middle of the stack at 5000 K, held it at 3200 K for 4.5 ps, cooled it to 1400 K in 9 ps and then to 100 K, and relaxed it. r²SCAN at 500 eV (PAW, Γ point, dipole correction) then relaxed it for up to 12 steps, towards 0.12 eV/Å. Atoms tagged 0 stayed where the potentials put them, and those tagged 2 moved as one body. The undoped stacks' and crystalline oxides' values were calculated beforehand in the DFT code, with the same PAW files. A threshold shift is the vacuum step of a blank, which is the same stack with a layer of HfO₂, less this stack's.", "check_against_measurements": "This method missed its check: for six elements, differences between mean shifts were 0.32 V off, where 0.25 was allowed and predicting no change gives 0.44. That supports a large change's direction, and not its size. The other quantities are unchecked. No measured shift was compared for Be.", "limits": "There is no silicon channel, gate metal or fixed charge, and the layer was put at the interface by hand. The potentials have no explicit long-range electrostatics. PET-MAD's energies favour large dipoles more than r²SCAN's do, so it probably exaggerates differences between layers. The slab's free faces can set its gap. The melt's height is fixed by an assumed volume for each oxide, which the added thickness mostly repeats.", "note": "This is one small glass. Its step scatters from glass to glass by 0.6 to 1.2 V, depending on the layer, so only the mean of many is a prediction. A state's shares are as the DFT code divides it among the atoms, and another division would give other shares.", "zero_of_the_shifts": "The blank only adds HfO₂ to HfO₂, which should shift nothing, yet its vacuum step lies 0.26 ± 0.05 V from that of the stack with no layer, for an unknown cause. So the zero of these shifts is unsure by about that much, and those from the blank were mostly more negative than the measured ones. This layer's mean shift is negative from the blank and positive from the stack with no layer, so the calculation doesn't show which way it moves a threshold.", "threshold_shift_of_all_cells_V": {"mean": -0.051, "standard_error": 0.069, "cells": 128, "mean_from_the_stack_with_no_layer": 0.214}, "r2SCAN": {"vacuum_step_hafnia_less_silica_eV": -0.572, "slab_gap_eV": 3.296, "highest_filled_state_shares": {"O": 0.95, "Si": 0.0, "Hf": 0.05, "Be": 0.0, "Ta": 0.0}, "lowest_empty_state_shares": {"O": 0.38, "Si": 0.02, "Hf": 0.0, "Be": 0.02, "Ta": 0.58}, "threshold_shift_V": -1.109, "largest_force_left_eV_per_angstrom": 0.112, "dopants": {"Be": {"effective_coordination_number": 3.47, "oxygen_bond_angstrom": 1.604, "share_of_its_oxygens_on_Si": 0.43, "share_of_its_oxygens_on_Hf": 0.0}, "Ta": {"effective_coordination_number": 4.8, "oxygen_bond_angstrom": 1.927, "share_of_its_oxygens_on_Si": 0.32, "share_of_its_oxygens_on_Hf": 0.46}}, "Si_O_Si_bridges": 42, "oxygens_on_one_Si": 12, "O_O_bonds": 0}, "structure_from_the_learned_potentials": {"cell_angstrom": [10.5, 10.5, 29.0], "elements": "O O Si O O Si O Si Si O O O Si O O O O O O O O O O Si O O O O O Si Si O Si Si O O O O Si O O O O Si Si O Si Si Si O O Si Si O Si O O O Si O O O Si O Si O O Si O O O Si O O Hf O O O Hf O Hf O O O O O O Hf O O Hf O O O O O Hf O Hf O Hf O Hf O Hf Hf O Hf Hf Hf O Hf O O Hf O O Hf O Hf O Hf O O O O O O O O Hf Hf O Hf O O O O Hf O Hf O O O O O O Be O O Ta O O O O Ta O O Ta O Be O O Ta Ta O O O Ta", "tags": "1011100100000111101111000110011001011110001000101000001011010010000110101212212112111221121111211222112222122221212121221122122111121112222112121111111111111111111111111", "positions_angstrom": [[6.942, 7.082, 11.264], [4.267, 9.809, 8.692], [2.158, 10.182, 12.126], [8.989, 5.403, 13.074], [0.96, 0.64, 12.591], [1.011, 0.326, 6.645], [6.202, 9.382, 6.772], [7.788, 0.172, 12.129], [4.406, 6.244, 7.113], [1.91, 1.123, 5.543], [3.037, 5.492, 7.504], [6.726, 3.792, 5.084], [10.164, 8.204, 6.532], [1.105, 6.452, 9.792], [8.985, 0.5, 13.17], [0.392, 1.379, 15.041], [8.773, 3.823, 11.034], [7.624, 4.59, 7.502], [2.932, 8.204, 9.894], [6.6, 10.004, 13.02], [0.522, 6.232, 15.102], [2.438, 0.122, 10.558], [8.337, 10.475, 7.762], [10.288, 6.881, 9.074], [7.386, 8.302, 8.811], [1.986, 4.037, 9.316], [8.16, 9.502, 11.049], [5.408, 3.419, 7.366], [9.9, 5.67, 8.068], [2.934, 7.543, 11.399], [7.432, 0.238, 16.888], [10.489, 1.35, 7.35], [3.357, 1.663, 6.07], [1.694, 5.131, 10.48], [8.288, 2.269, 6.43], [0.683, 4.583, 11.611], [2.878, 5.898, 11.288], [3.428, 10.386, 13.135], [7.891, 8.081, 10.332], [9.252, 4.658, 5.58], [2.946, 2.609, 7.351], [0.332, 9.541, 5.919], [4.211, 7.611, 12.434], [2.288, 4.052, 7.679], [7.985, 3.82, 6.112], [8.599, 2.178, 9.066], [7.786, 2.771, 10.318], [4.647, 9.438, 7.151], [2.758, 9.728, 9.237], [0.233, 6.815, 5.897], [1.908, 10.267, 7.869], [6.268, 4.406, 8.355], [8.918, 1.454, 7.669], [4.84, 5.424, 5.748], [9.774, 4.161, 12.246], [10.433, 8.205, 8.146], [1.844, 8.562, 12.133], [6.526, 3.656, 9.76], [7.622, 9.087, 7.425], [9.231, 7.183, 10.25], [4.16, 0.255, 6.298], [5.475, 5.844, 8.322], [10.34, 1.335, 13.534], [4.175, 7.852, 6.904], [10.364, 5.351, 6.535], [8.543, 8.26, 6.373], [1.026, 4.237, 6.678], [4.48, 7.32, 14.025], [5.286, 8.629, 14.552], [4.233, 2.712, 5.154], [7.383, 1.54, 11.313], [5.255, 3.833, 5.769], [5.268, 9.469, 18.246], [6.674, 0.806, 23.856], [6.527, 2.38, 19.524], [6.677, 4.306, 23.866], [1.422, 0.804, 23.856], [0.372, 4.318, 20.156], [2.718, 9.547, 23.487], [0.406, 2.337, 18.323], [6.786, 6.181, 19.797], [9.444, 2.554, 22.097], [5.459, 0.745, 20.282], [2.76, 7.829, 20.101], [7.927, 5.589, 15.858], [9.115, 7.806, 23.908], [6.722, 6.053, 21.904], [4.209, 4.477, 18.407], [5.748, 4.324, 20.154], [6.719, 9.556, 21.899], [1.636, 6.088, 19.759], [0.394, 0.867, 20.332], [2.87, 9.418, 18.06], [5.465, 7.819, 20.266], [6.723, 2.563, 21.902], [4.43, 0.496, 15.909], [9.752, 4.293, 18.395], [1.47, 6.05, 21.904], [2.721, 2.55, 23.49], [6.674, 7.807, 23.857], [6.713, 9.636, 19.754], [7.954, 7.934, 19.941], [7.97, 9.553, 23.482], [4.19, 9.549, 22.097], [0.056, 0.804, 22.382], [7.971, 2.552, 23.486], [7.928, 9.59, 18.017], [7.971, 6.053, 23.489], [2.719, 6.048, 23.492], [0.056, 7.803, 22.383], [3.864, 7.8, 23.914], [2.212, 5.525, 16.074], [3.869, 4.299, 23.916], [5.707, 6.171, 14.134], [5.305, 7.801, 22.386], [0.251, 7.721, 20.247], [4.193, 6.051, 22.103], [9.454, 0.898, 18.77], [1.422, 7.8, 23.859], [0.059, 4.304, 22.387], [2.964, 4.452, 20.062], [1.613, 9.626, 19.76], [9.115, 0.801, 23.907], [9.442, 9.554, 22.091], [6.269, 1.115, 17.721], [3.863, 0.795, 23.91], [1.473, 2.56, 21.903], [0.324, 6.196, 18.182], [2.937, 6.305, 17.992], [0.014, 9.604, 18.513], [4.126, 7.868, 18.653], [5.31, 4.303, 22.39], [5.494, 6.276, 18.224], [1.896, 2.626, 19.748], [2.813, 0.797, 19.646], [4.195, 2.553, 22.103], [1.469, 9.551, 21.9], [9.118, 4.301, 23.91], [5.304, 0.801, 22.384], [7.94, 0.737, 20.044], [9.463, 7.805, 18.601], [1.426, 4.303, 23.864], [4.328, 2.465, 18.644], [9.443, 6.053, 22.1], [8.382, 5.793, 18.69], [3.243, 6.838, 14.902], [10.004, 2.885, 13.169], [6.078, 3.148, 13.461], [6.485, 4.325, 12.481], [8.435, 2.953, 19.093], [6.204, 4.701, 16.121], [6.306, 3.82, 17.71], [4.313, 4.822, 16.285], [2.209, 3.938, 17.7], [10.233, 3.912, 16.509], [1.173, 2.608, 16.329], [6.98, 10.152, 15.454], [9.318, 7.9, 16.518], [4.054, 0.629, 17.882], [6.516, 3.429, 14.902], [6.932, 8.966, 14.356], [5.33, 1.836, 13.421], [7.946, 7.665, 13.963], [7.123, 6.007, 12.795], [4.985, 0.205, 14.178], [2.471, 1.375, 17.044], [2.054, 3.754, 15.141], [8.755, 1.159, 16.89], [9.236, 6.729, 15.174]]}, "structure_after_r2SCAN": {"cell_angstrom": [10.5, 10.5, 29.0], "elements": "O O Si O O Si O Si Si O O O Si O O O O O O O O O O Si O O O O O Si Si O Si Si O O O O Si O O O O Si Si O Si Si Si O O Si Si O Si O O O Si O O O Si O Si O O Si O O O Si O O Hf O O O Hf O Hf O O O O O O Hf O O Hf O O O O O Hf O Hf O Hf O Hf O Hf Hf O Hf Hf Hf O Hf O O Hf O O Hf O Hf O Hf O O O O O O O O Hf Hf O Hf O O O O Hf O Hf O O O O O O Be O O Ta O O O O Ta O O Ta O Be O O Ta Ta O O O Ta", "tags": "1011100100000111101111000110011001011110001000101000001011010010000110101212212112111221121111211222112222122221212121221122122111121112222112121111111111111111111111111", "positions_angstrom": [[6.896, 7.148, 11.168], [4.267, 9.809, 8.692], [2.072, 10.197, 12.061], [8.9, 5.459, 12.981], [0.849, 0.631, 12.511], [1.011, 0.326, 6.645], [6.202, 9.382, 6.772], [7.752, 0.214, 12.055], [4.406, 6.244, 7.113], [1.91, 1.123, 5.543], [3.037, 5.492, 7.504], [6.726, 3.792, 5.084], [10.164, 8.204, 6.532], [1.106, 6.438, 9.772], [8.904, 0.468, 13.166], [0.286, 1.536, 14.926], [8.752, 3.971, 10.892], [7.624, 4.59, 7.502], [2.86, 8.203, 9.796], [6.479, 10.078, 12.811], [0.4, 6.617, 14.826], [2.382, 0.137, 10.503], [8.337, 10.475, 7.762], [10.288, 6.881, 9.074], [7.386, 8.302, 8.811], [1.993, 4.036, 9.32], [8.205, 9.563, 10.982], [5.408, 3.419, 7.366], [9.9, 5.67, 8.068], [2.892, 7.584, 11.313], [7.194, 0.618, 16.613], [10.489, 1.35, 7.35], [3.357, 1.663, 6.07], [1.696, 5.132, 10.487], [8.288, 2.269, 6.43], [0.666, 4.621, 11.615], [2.872, 5.933, 11.277], [3.336, 10.439, 13.038], [7.914, 8.126, 10.316], [9.252, 4.658, 5.58], [2.946, 2.609, 7.351], [0.332, 9.541, 5.919], [4.228, 7.755, 12.24], [2.288, 4.052, 7.679], [7.985, 3.82, 6.112], [8.599, 2.178, 9.066], [7.792, 2.827, 10.287], [4.647, 9.438, 7.151], [2.745, 9.74, 9.21], [0.233, 6.815, 5.897], [1.908, 10.267, 7.869], [6.268, 4.406, 8.355], [8.918, 1.454, 7.669], [4.84, 5.424, 5.748], [9.709, 4.232, 12.163], [10.433, 8.205, 8.146], [1.778, 8.571, 12.047], [6.489, 3.635, 9.737], [7.622, 9.087, 7.425], [9.245, 7.209, 10.254], [4.16, 0.255, 6.298], [5.475, 5.844, 8.322], [10.234, 1.365, 13.435], [4.175, 7.852, 6.904], [10.364, 5.351, 6.535], [8.543, 8.26, 6.373], [1.026, 4.237, 6.678], [4.418, 7.503, 13.843], [5.215, 8.772, 14.444], [4.233, 2.712, 5.154], [7.426, 1.626, 11.304], [5.255, 3.833, 5.769], [5.059, 9.808, 17.933], [6.389, 1.196, 23.539], [6.295, 2.774, 19.256], [6.392, 4.695, 23.549], [1.138, 1.194, 23.539], [0.104, 4.689, 19.831], [2.434, 9.936, 23.17], [0.177, 2.704, 18.004], [6.531, 6.568, 19.496], [9.159, 2.943, 21.78], [5.169, 1.102, 19.924], [2.5, 8.196, 19.787], [7.771, 5.849, 15.698], [8.831, 8.195, 23.591], [6.437, 6.442, 21.587], [3.981, 4.842, 18.15], [5.482, 4.731, 19.872], [6.434, 9.945, 21.582], [1.378, 6.463, 19.45], [0.123, 1.257, 20.015], [2.645, 9.821, 17.809], [5.196, 8.195, 19.952], [6.438, 2.952, 21.585], [4.223, 0.747, 15.711], [9.503, 4.662, 18.066], [1.186, 6.44, 21.587], [2.436, 2.939, 23.173], [6.39, 8.197, 23.54], [6.466, 10.008, 19.453], [7.694, 8.317, 19.644], [7.685, 9.942, 23.166], [3.906, 9.938, 21.78], [-0.228, 1.193, 22.066], [7.686, 2.941, 23.17], [7.704, 9.983, 17.735], [7.686, 6.442, 23.172], [2.435, 6.437, 23.175], [-0.229, 8.192, 22.066], [3.579, 8.189, 23.597], [2.032, 5.832, 15.79], [3.584, 4.688, 23.599], [5.603, 6.311, 13.992], [5.02, 8.19, 22.069], [-0.007, 8.107, 19.935], [3.908, 6.44, 21.786], [9.199, 1.277, 18.474], [1.138, 8.189, 23.542], [-0.225, 4.693, 22.07], [2.696, 4.842, 19.773], [1.358, 10.004, 19.459], [8.83, 1.19, 23.59], [9.157, 9.944, 21.774], [6.03, 1.494, 17.44], [3.578, 1.184, 23.593], [1.188, 2.949, 21.586], [0.069, 6.563, 17.87], [2.7, 6.672, 17.683], [-0.226, 9.982, 18.207], [3.875, 8.238, 18.342], [5.025, 4.692, 22.073], [5.274, 6.654, 17.9], [1.635, 3.011, 19.47], [2.554, 1.188, 19.397], [3.911, 2.942, 21.786], [1.184, 9.94, 21.583], [8.834, 4.691, 23.593], [5.02, 1.19, 22.067], [7.68, 1.121, 19.754], [9.211, 8.18, 18.319], [1.141, 4.692, 23.548], [4.111, 2.859, 18.419], [9.158, 6.442, 21.783], [8.154, 6.162, 18.452], [3.111, 7.094, 14.632], [9.839, 2.876, 12.98], [5.951, 3.29, 13.317], [6.377, 4.428, 12.311], [8.208, 3.312, 18.783], [6.009, 4.999, 15.889], [6.097, 4.173, 17.509], [4.114, 5.099, 16.038], [1.98, 4.309, 17.411], [10.047, 4.276, 16.18], [0.994, 2.944, 16.063], [6.754, 10.466, 15.199], [9.09, 8.264, 16.247], [3.858, 1.002, 17.698], [6.36, 3.666, 14.739], [6.802, 9.143, 14.153], [5.232, 1.977, 13.242], [7.834, 7.838, 13.757], [7.051, 6.07, 12.684], [4.89, 0.375, 14.058], [2.34, 1.792, 16.81], [1.852, 4.064, 14.836], [8.501, 1.549, 16.577], [9.096, 6.989, 15.002]]}, "run_times": ["melt and quench of 2 cells with the learned potential PET-MAD, 64 runs (169 atoms): 2,091 to 5,476 s each on 4 vCPUs (AMD EPYC, Intel Xeon).", "r²SCAN relaxation, 128 runs (169 atoms): 141 to 1,250 s each on 16 vCPUs (AMD EPYC, Intel Xeon).", "HSE06 single point, 4 runs (169 atoms): 439 to 1,078 s each on 16 vCPUs (AMD EPYC, Intel Xeon)."]}